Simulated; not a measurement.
{"formula": "Ba2Ca2As2O", "space_group": "I4/mmm", "property": "band gap under pressure", "method": {"name": "r²SCAN+rVV10, from cells of slightly less and more volume with the shape and atoms relaxed, at 0 K", "program": "dft", "known_error": "In our tests of r²SCAN on nine mostly stiff crystals without moments, the gap's dE/d ln V was on average 1.0 eV from the measured one and its dE/dP 7 meV per GPa, though a soft crystal's error per GPa can be many times that."}, "caution": "The crystal's structure or ground state is in some doubt; see the notes after the results.", "structure": {"cell": {"a": 4.692, "c": 16.899}, "sites": [["Ba", "4e", 0, 0, 0.1691], ["Ca", "4c", 0, 0.5, 0], ["As", "4e", 0, 0, 0.375], ["O", "2a", 0, 0, 0]], "relaxed_in": "r²SCAN+rVV10", "starting_structure": "a calculated one, made by putting other elements into a structure from the Materials Project or the Crystallography Open Database and relaxing it with the learned potential PET-OMat"}, "values": {"gap_slope_with_pressure_meV_per_GPa": -53.8, "gap_slope_with_log_volume_eV": 2.75, "least_direct_gap_slope_with_log_volume_eV": 2.75, "hydrostatic_bulk_modulus_GPa": 51.1}, "ground_state": {"method": "r²SCAN+rVV10", "program": "dft", "energy_above_hull_meV_per_atom": 0, "band_gap_eV": 0.76, "magnetic_order": "none"}, "notes_on_the_results": {"notes": ["With 2% less and more volume (steps of 0.02 in ln V), and the shape and atoms relaxed, the pressure changes by +1.07 and −0.97 GPa, which is a bulk modulus of 51.1 GPa. Each 1% of volume changes a by 0.29% and c by 0.42%.", "The r²SCAN+rVV10 gap changes by −56 meV when squeezed and by +54 meV when stretched, so dE/d ln V is 2.75 eV and dE/dP is −53.8 meV per GPa.", "The gap stays direct, so the least direct gap has nearly the same slope.", "The remaining notes are on the crystal's structure and ground state.", "At its size, the gap in r²SCAN+rVV10 is typically 20 to 40% too narrow, by our tests, and can be under half the real one."]}, "run_times": {"this_property": ["r²SCAN+rVV10 relaxation in a fixed cell, 5 runs (7 atoms, 243 k-points): from 4 s (1 step) to 13 s (3 steps) on 16 vCPUs, summing to 39 s.", "r²SCAN+rVV10 single point with band energies, 3 runs (7 atoms, 147 k-points, bands at 27 k-points): 11 to 14 s each on 4 vCPUs (Intel Xeon), summing to 38 s.", "Together these used 13 vCPU-minutes."]}}